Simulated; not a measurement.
{"material": "amorphous SiO₂/largely crystalline HfO₂ with an oxide layer of 50% Ag and 50% Y, at 10.9×10¹⁴ cations/cm²", "family": "thinner and thicker dipole layers between amorphous silica and largely crystalline hafnia", "design": {"dopant": "Ag", "codopant": "Y", "share": 50, "cations": 12}, "added_cations_1e14_per_cm2": {"Ag": 5.44, "Y": 5.44}, "method": "Learned potentials made this structure. NEP89 quenched the two films, and PET-MAD relaxed them, and then, with every mass set to 25 u, melted the middle of the stack at 5000 K, held it at 3200 K for 4.5 ps, cooled it to 1400 K in 9 ps and then to 100 K, and relaxed it. r²SCAN at 500 eV (PAW, Γ point, dipole correction) then relaxed it for up to 12 steps, towards 0.12 eV/Å. Atoms tagged 0 stayed where the potentials put them, and those tagged 2 moved as one body. The undoped stacks' and crystalline oxides' values were calculated beforehand in the DFT code, with the same PAW files. A threshold shift is the vacuum step of a blank, which is the same stack with a layer of HfO₂, less this stack's. The blank's layer has as many cations as this one. What HSE06 adds to the blank is taken from a blank with eight. No cell was tested for whether bonds still join the silica to the hafnia.", "check_against_measurements": "At this dose the method failed its check. With La, Al and Y, mean shifts from the blank were 0.37 V off, where predicting no shift gives 0.29, though the three came out in the measured order. From the stack with no layer, which wasn't the check's zero, they were 0.20 V off. The measured values were interpolated or scaled from other doses, and the other elements and quantities are unchecked at this one. No measured shift was compared for Ag. Measured with Y alone, in other stacks: −0.14 V for 0.1 nm of its oxide, and −0.22 V for 0.7 nm (Zheng et al., IEEE Transactions on Electron Devices, 2022).", "limits": "There is no silicon channel, gate metal or fixed charge, and the layer was put at the interface by hand. The potentials have no explicit long-range electrostatics. PET-MAD's energies favour large dipoles more than r²SCAN's do, so it probably exaggerates differences between layers. The slab's free faces can set its gap. The melt's height is fixed by an assumed volume for each oxide, which the added thickness mostly repeats.", "note": "This is one small glass. Its step scatters from glass to glass by 0.6 to 1.2 V, depending on the layer, so only the mean of many is a prediction. A state's shares are as the DFT code divides it among the atoms, and another division would give other shares.", "zero_of_the_shifts": "The blank only adds HfO₂ to HfO₂, which should shift nothing, yet its vacuum step lies 0.41 ± 0.05 V from that of the stack with no layer, for an unknown cause. So the zero of these shifts is unsure by about that much, and those from the blank were mostly more negative than the measured ones.", "threshold_shift_of_all_cells_V": {"mean": -1.019, "standard_error": 0.088, "cells": 117, "mean_from_the_stack_with_no_layer": -0.579}, "r2SCAN": {"vacuum_step_hafnia_less_silica_eV": -0.72, "slab_gap_eV": 2.267, "highest_filled_state_shares": {"O": 0.42, "Si": 0.01, "Hf": 0.02, "Y": 0.01, "Ag": 0.55}, "lowest_empty_state_shares": {"O": 0.39, "Si": 0.04, "Hf": 0.01, "Y": 0.02, "Ag": 0.53}, "threshold_shift_V": -0.349, "largest_force_left_eV_per_angstrom": 0.298, "dopants": {"Ag": {"effective_coordination_number": 3.05, "oxygen_bond_angstrom": 2.303, "share_of_its_oxygens_on_Si": 0.76, "share_of_its_oxygens_on_Hf": 0.18}, "Y": {"effective_coordination_number": 5.59, "oxygen_bond_angstrom": 2.284, "share_of_its_oxygens_on_Si": 0.3, "share_of_its_oxygens_on_Hf": 0.7}}, "Si_O_Si_bridges": 42, "oxygens_on_one_Si": 12, "O_O_bonds": 0}, "HSE06_on_that_structure": {"vacuum_step_hafnia_less_silica_eV": -0.86, "slab_gap_eV": 3.308}, "structure_from_the_learned_potentials": {"cell_angstrom": [10.5, 10.5, 30.0], "elements": "O O Si O Si O Si O O O O Si O Si O O Si O O O O O O Si O O O O Si O O O Si Si Si O O Si O O Si O Si O O Si Si O O Si O Si Si O Si Si O O O O O O O O O O O Si O O Si Si O O Hf Hf O O O Hf Hf O O O O Hf Hf O Hf O Hf Hf O O O O O O O Hf Hf O O O O O O O O O Hf Hf O O O Hf Hf O O Hf O Hf O O O O Hf O Hf Hf O Hf Hf O O O O O Hf O Hf O O O O Y O O O Ag O O O Y Y Y O O Ag O Y O Y Ag O Ag Ag Ag", "tags": "000011001110110101010000001100001000010110110011101011110100011001001010111221221112122122212111212211112111122112121222212221112221122212121221111111111111111111111111", "positions_angstrom": [[2.664, 7.051, 7.486], [5.564, 3.476, 7.958], [6.219, 0.589, 6.988], [2.446, 10.055, 8.898], [2.034, 2.781, 16.664], [4.564, 0.854, 12.27], [6.163, 3.412, 6.457], [1.375, 8.033, 5.454], [8.096, 9.789, 10.099], [6.804, 6.768, 10.058], [10.194, 7.594, 12.233], [8.824, 4.387, 7.275], [5.385, 6.387, 12.188], [5.363, 2.035, 11.346], [7.292, 1.156, 8.1], [0.995, 5.593, 11.068], [5.41, 6.345, 5.964], [4.148, 7.044, 9.854], [6.736, 7.254, 5.655], [0.215, 10.28, 10.103], [0.376, 8.959, 7.705], [8.032, 5.595, 7.955], [9.531, 3.603, 8.516], [0.558, 3.048, 8.538], [3.46, 4.846, 8.536], [6.916, 9.828, 6.253], [0.968, 3.291, 15.535], [6.0, 0.999, 10.26], [0.179, 8.973, 6.107], [4.008, 6.889, 5.27], [3.392, 2.081, 8.558], [5.607, 4.732, 5.64], [0.276, 4.129, 11.386], [7.649, 8.38, 6.445], [3.836, 6.4, 8.414], [9.908, 4.815, 6.135], [5.872, 1.86, 5.991], [9.357, 0.112, 10.865], [5.21, 6.528, 7.562], [1.262, 7.939, 10.019], [0.424, 2.687, 14.104], [7.77, 8.082, 8.056], [5.451, 7.256, 10.846], [9.428, 6.849, 9.8], [9.162, 8.438, 5.808], [3.307, 0.58, 7.936], [8.033, 6.84, 9.016], [9.277, 0.05, 12.435], [1.149, 1.265, 13.916], [0.934, 4.253, 6.029], [2.354, 4.116, 17.509], [4.21, 3.451, 8.822], [7.442, 0.723, 9.634], [3.836, 9.143, 13.257], [1.057, 9.286, 9.146], [5.127, 9.729, 12.503], [0.987, 2.714, 5.408], [4.619, 3.205, 10.432], [1.383, 4.032, 7.559], [1.86, 5.415, 5.396], [4.829, 0.07, 7.684], [0.872, 3.159, 10.133], [8.688, 1.559, 10.324], [2.594, 0.757, 6.481], [7.766, 3.491, 6.476], [6.488, 2.671, 12.271], [0.278, 0.039, 5.6], [2.464, 6.873, 5.866], [5.473, 8.868, 11.162], [0.528, 1.597, 7.789], [0.194, 6.992, 10.828], [1.073, 1.298, 6.259], [8.53, 0.259, 15.552], [10.187, 3.538, 21.112], [6.119, 3.417, 19.441], [2.369, 8.846, 24.31], [0.899, 8.85, 22.916], [1.484, 1.49, 17.498], [8.87, 8.858, 22.709], [2.371, 1.845, 24.309], [9.001, 8.705, 20.428], [9.825, 0.141, 20.903], [4.738, 7.115, 21.032], [1.224, 0.098, 24.73], [8.199, 6.71, 19.458], [2.37, 5.343, 24.307], [10.287, 3.596, 23.194], [0.335, 6.851, 16.683], [7.624, 5.348, 24.294], [3.668, 7.095, 24.679], [5.033, 7.097, 23.204], [3.315, 1.953, 20.625], [3.667, 0.096, 24.684], [9.816, 9.168, 18.734], [10.156, 7.161, 21.121], [4.531, 10.211, 16.041], [8.87, 1.847, 22.712], [7.001, 1.582, 20.207], [0.902, 5.345, 22.911], [5.031, 0.097, 23.206], [3.684, 5.289, 20.593], [9.525, 1.719, 18.647], [4.636, 8.967, 18.722], [10.43, 5.456, 18.811], [3.616, 8.851, 22.723], [4.582, 1.821, 18.946], [7.064, 9.027, 20.08], [4.915, 3.493, 21.123], [5.158, 5.192, 19.155], [6.145, 8.848, 22.91], [5.034, 3.596, 23.203], [0.577, 0.266, 18.879], [2.463, 3.689, 20.417], [6.148, 1.845, 22.917], [7.928, 3.966, 20.045], [10.289, 7.097, 23.192], [3.197, 8.915, 17.004], [8.92, 7.1, 24.662], [6.477, 0.095, 24.728], [7.622, 8.848, 24.295], [8.873, 5.349, 22.709], [9.047, 6.422, 17.431], [1.223, 3.597, 24.73], [8.919, 0.1, 24.672], [3.62, 1.844, 22.723], [1.96, 9.256, 18.474], [1.732, 5.973, 17.83], [1.974, 9.32, 15.433], [7.625, 1.846, 24.299], [10.285, 0.1, 23.196], [3.668, 3.592, 24.679], [5.902, 0.033, 19.51], [8.922, 2.052, 20.523], [6.148, 5.348, 22.909], [6.478, 3.6, 24.724], [1.226, 7.094, 24.725], [2.456, 6.586, 19.667], [8.918, 3.598, 24.665], [9.422, 5.338, 20.483], [3.619, 5.343, 22.723], [5.222, 1.687, 16.728], [0.901, 1.848, 22.914], [6.479, 7.099, 24.723], [4.592, 0.1, 21.057], [1.956, 0.525, 20.346], [6.076, 7.221, 18.99], [9.202, 4.332, 11.514], [9.316, 2.674, 14.37], [8.618, 4.715, 16.734], [7.355, 5.309, 12.409], [6.467, 9.796, 13.462], [6.478, 3.08, 17.527], [6.511, 0.319, 17.625], [3.034, 0.431, 14.34], [8.49, 2.569, 16.607], [6.869, 9.511, 15.916], [7.353, 7.631, 17.019], [6.458, 1.786, 15.246], [10.458, 10.055, 15.705], [3.396, 2.221, 15.895], [7.818, 1.336, 13.541], [3.285, 6.998, 16.967], [3.142, 8.774, 20.441], [8.158, 8.342, 12.672], [0.867, 3.598, 12.811], [7.531, 3.781, 10.105], [3.188, 6.977, 12.748], [0.892, 8.208, 13.878]]}, "structure_after_r2SCAN": {"cell_angstrom": [10.5, 10.5, 30.0], "elements": "O O Si O Si O Si O O O O Si O Si O O Si O O O O O O Si O O O O Si O O O Si Si Si O O Si O O Si O Si O O Si Si O O Si O Si Si O Si Si O O O O O O O O O O O Si O O Si Si O O Hf Hf O O O Hf Hf O O O O Hf Hf O Hf O Hf Hf O O O O O O O Hf Hf O O O O O O O O O Hf Hf O O O Hf Hf O O Hf O Hf O O O O Hf O Hf Hf O Hf Hf O O O O O Hf O Hf O O O O Y O O O Ag O O O Y Y Y O O Ag O Y O Y Ag O Ag Ag Ag", "tags": "000011001110110101010000001100001000010110110011101011110100011001001010111221221112122122212111212211112111122112121222212221112221122212121221111111111111111111111111", "positions_angstrom": [[2.664, 7.051, 7.486], [5.564, 3.476, 7.958], [6.219, 0.589, 6.988], [2.446, 10.055, 8.898], [2.137, 3.005, 16.419], [4.552, 0.937, 12.185], [6.163, 3.412, 6.457], [1.375, 8.033, 5.454], [8.069, 9.806, 10.07], [6.748, 6.747, 10.058], [10.187, 7.515, 12.21], [8.824, 4.387, 7.275], [5.472, 6.585, 12.322], [5.339, 2.116, 11.286], [7.292, 1.156, 8.1], [0.957, 5.604, 10.773], [5.41, 6.345, 5.964], [4.138, 6.996, 9.879], [6.736, 7.254, 5.655], [0.179, 10.364, 10.01], [0.376, 8.959, 7.705], [8.032, 5.595, 7.955], [9.531, 3.603, 8.516], [0.558, 3.048, 8.538], [3.46, 4.846, 8.536], [6.916, 9.828, 6.253], [0.872, 3.362, 15.443], [5.963, 1.065, 10.207], [0.179, 8.973, 6.107], [4.008, 6.889, 5.27], [3.392, 2.081, 8.558], [5.607, 4.732, 5.64], [0.299, 4.202, 11.278], [7.649, 8.38, 6.445], [3.836, 6.4, 8.414], [9.908, 4.815, 6.135], [5.872, 1.86, 5.991], [9.346, 0.094, 10.837], [5.21, 6.528, 7.562], [1.227, 8.01, 10.027], [0.435, 2.896, 13.923], [7.77, 8.082, 8.056], [5.408, 7.293, 10.879], [9.373, 6.924, 9.786], [9.162, 8.438, 5.808], [3.307, 0.58, 7.936], [7.984, 6.84, 9.022], [9.333, -0.028, 12.401], [1.111, 1.481, 13.617], [0.934, 4.253, 6.029], [2.51, 4.424, 17.099], [4.21, 3.451, 8.822], [7.415, 0.745, 9.64], [3.892, 9.245, 13.208], [1.042, 9.322, 9.134], [5.142, 9.802, 12.392], [0.987, 2.714, 5.408], [4.552, 3.266, 10.424], [1.383, 4.032, 7.559], [1.86, 5.415, 5.396], [4.829, 0.07, 7.684], [0.883, 3.112, 10.124], [8.614, 1.569, 10.43], [2.594, 0.757, 6.481], [7.766, 3.491, 6.476], [6.485, 2.815, 12.122], [0.278, 0.039, 5.6], [2.464, 6.873, 5.866], [5.426, 8.932, 11.045], [0.528, 1.597, 7.789], [0.174, 7.015, 10.772], [1.073, 1.298, 6.259], [8.576, 0.523, 15.262], [10.258, 3.813, 20.705], [6.197, 3.673, 19.048], [2.412, 9.128, 23.906], [0.942, 9.131, 22.512], [1.756, 1.797, 17.422], [8.913, 9.139, 22.305], [2.414, 2.126, 23.905], [9.061, 8.964, 20.045], [9.894, 0.405, 20.5], [4.806, 7.38, 20.644], [1.267, 0.379, 24.326], [8.276, 6.967, 19.066], [2.413, 5.624, 23.903], [10.33, 3.877, 22.79], [0.419, 7.068, 16.212], [7.667, 5.629, 23.89], [3.711, 7.376, 24.276], [5.076, 7.378, 22.8], [3.364, 2.21, 20.213], [3.71, 0.377, 24.281], [9.891, 9.389, 18.356], [10.227, 7.428, 20.72], [4.578, 10.5, 15.734], [8.913, 2.128, 22.308], [7.081, 1.852, 19.823], [0.945, 5.626, 22.507], [5.074, 0.378, 22.802], [3.774, 5.543, 20.189], [9.626, 1.953, 18.256], [4.726, 9.221, 18.345], [10.545, 5.779, 18.403], [3.659, 9.132, 22.32], [4.658, 2.087, 18.556], [7.134, 9.295, 19.695], [4.974, 3.766, 20.718], [5.258, 5.46, 18.769], [6.188, 9.129, 22.506], [5.077, 3.877, 22.799], [0.668, 0.486, 18.561], [2.537, 3.962, 20.003], [6.191, 2.126, 22.513], [8.022, 4.229, 19.609], [10.332, 7.378, 22.788], [3.284, 9.197, 16.673], [8.964, 7.381, 24.258], [6.52, 0.376, 24.324], [7.666, 9.129, 23.891], [8.916, 5.63, 22.305], [9.108, 6.71, 17.048], [1.266, 3.878, 24.326], [8.962, 0.381, 24.268], [3.663, 2.125, 22.319], [2.04, 9.459, 18.166], [1.829, 6.233, 17.417], [1.974, 9.674, 15.281], [7.668, 2.127, 23.896], [10.328, 0.381, 22.793], [3.711, 3.874, 24.275], [5.981, 0.305, 19.13], [8.997, 2.326, 20.117], [6.191, 5.629, 22.505], [6.521, 3.882, 24.321], [1.269, 7.375, 24.321], [2.606, 6.851, 19.184], [8.961, 3.88, 24.261], [9.51, 5.604, 20.078], [3.662, 5.624, 22.319], [5.277, 1.96, 16.342], [0.944, 2.129, 22.511], [6.522, 7.38, 24.319], [4.661, 0.38, 20.661], [2.03, 0.731, 20.054], [6.156, 7.482, 18.628], [9.216, 4.321, 11.452], [9.319, 2.925, 14.097], [8.662, 5.013, 16.389], [7.484, 5.465, 12.41], [6.539, 9.922, 13.25], [6.539, 3.354, 17.137], [6.585, 0.619, 17.265], [2.992, 0.623, 14.04], [8.559, 2.815, 16.28], [6.922, 9.767, 15.596], [7.393, 7.876, 16.662], [6.516, 2.003, 14.881], [10.454, 10.225, 15.271], [3.414, 2.47, 15.517], [7.925, 1.508, 13.25], [3.35, 7.25, 16.373], [3.232, 9.054, 20.081], [8.183, 8.316, 12.657], [0.95, 3.891, 12.742], [7.494, 3.867, 10.105], [4.074, 7.123, 14.166], [0.672, 7.671, 14.137]]}, "run_times": ["melt and quench of 2 cells with the learned potential PET-MAD, 64 runs (168 atoms): 2,908 to 5,626 s each on 4 vCPUs (AMD EPYC, Intel Xeon).", "r²SCAN relaxation, 120 runs (168 atoms): 112 to 866 s each on 16 vCPUs (AMD EPYC, Intel Xeon).", "HSE06 single point, 4 runs (168 atoms): 666 to 1,757 s each on 16 vCPUs (AMD EPYC, Intel Xeon)."]}